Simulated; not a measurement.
{"material": "amorphous Ti₀.₉B₀.₁O₁.₁₉N₀.₅₁ on 4H-SiC", "family": "amorphous insulators on GaN and silicon carbide", "design": {"channel": "4H-SiC", "host": "Ti", "guest": "B", "share": 0.1, "nitrogen": 0.3}, "what": "one periodic stack of amorphous Ti₀.₉B₀.₁O₁.₁₉N₀.₅₁ and 4H-SiC(0001), with two interfaces", "formula": "Ti36B4C120H24N24O54Si120", "method": "Quenched from the melt with the learned potential PET-MAD, and partly relaxed in r²SCAN with the channel's inner planes held. The barriers use this stack's line-up, HSE06 edges for the channel, and dielectric-dependent PBE0 edges for the vibrating glass. The channel is two mirrored halves, whose backs are capped with hydrogen and face each other across a gap.", "check_against_measurements": {"summary": "Barriers for holes were compared with 18 photoemission values from three groups, mostly of simple oxides on GaN. A change of insulator within one group's values was 0.63 eV off, against 1.03 eV for predicting no change, but among the metal oxides alone it was hardly better than predicting no change. Barriers for electrons failed the same check (1.6 eV off, no better than no change), and oxynitrides, the interface's own dipole and the other properties are unchecked.", "properties": {"barrier for holes": {"bar": "missed, with an error in a change of 0.63 eV, where 0.5 was allowed and predicting no change gives 1.03", "least_change_taken_as_resolved": "0.65 eV"}}, "failed": {"barrier for electrons": "an error in a change of 1.63 eV, against a bar of 0.50 and 1.60 for predicting no change"}}, "known_limit": "Against 12 measured cases on GaN and SiC, ten of this method's conduction edges were within about 0.8 eV, as often high as low. MgO's was about 3 eV too low, and that of an oxide of Al and Ti 1.5 eV too high. So a change in the barrier for electrons between insulators was no better than predicting none.", "caveats": ["By our own rule, a cell is partly crystallised if its cations' strongest Bragg peak is over half a perfect crystal's. Glassy ones have 0.15 to 0.4 of it, and some lie between.", "The hybrid's gaps of these glasses can miss those of real films by about 2 eV either way. Silica's is 9.9 eV against a measured 8.9 (Afanas'ev and Stesmans, 2000), and MgO's barriers on GaN are 2.3 eV for holes and 0.1 for electrons, against a measured 1.2 and 2.8 (Supardan and colleagues, 2019)."], "quench_ps": 13.8, "partly_crystallised": false, "strongest_bragg_peak_of_the_cations": 0.313, "barriers_ev": {"electrons": -0.933, "holes": 1.092}, "r2scan_gap_at_one_k_point_ev": 1.449, "largest_force_left_ev_angstrom": 0.402, "structure_from_learned_potential": {"lattice_angstrom": [[9.228, 5.328, 0.0], [-9.228, 5.328, 0.0], [0.0, 0.0, 43.107]], "sites_fractional": [["Si", 0.0005, 0.5037, 0.636], ["Si", 0.1669, 0.8358, 0.6372], ["Si", 0.9993, 0.9988, 0.6358], ["Si", 0.1668, 0.3367, 0.6357], ["Si", 0.3334, 0.6682, 0.6357], ["Si", 0.3368, 0.1664, 0.636], ["Si", 0.4977, 0.5008, 0.6362], ["Si", 0.6642, 0.8348, 0.6361], ["Si", 0.4973, 0.9977, 0.6364], ["Si", 0.6702, 0.3332, 0.6373], ["Si", 0.8328, 0.666, 0.6358], ["Si", 0.8334, 0.1717, 0.6375], ["C", 0.1679, 0.6697, 0.6215], ["C", 0.3326, 0.9996, 0.6209], ["C", 0.1682, 0.1686, 0.6224], ["C", 0.3329, 0.5016, 0.6209], ["C", 0.4988, 0.8334, 0.6207], ["C", 0.503, 0.3356, 0.6225], ["C", 0.6661, 0.6678, 0.6221], ["C", 0.8332, 0.003, 0.6226], ["C", 0.665, 0.1654, 0.622], ["C", 0.8329, 0.5003, 0.621], ["C", 0.9996, 0.8325, 0.6213], ["C", 0.0003, 0.3355, 0.6213], ["Si", 0.167, 0.6675, 0.5777], ["Si", 0.3331, 0.9996, 0.5775], ["Si", 0.167, 0.167, 0.5779], ["Si", 0.3331, 0.5004, 0.5773], ["Si", 0.4996, 0.8334, 0.5773], ["Si", 0.5009, 0.3337, 0.578], ["Si", 0.6665, 0.6668, 0.5778], ["Si", 0.833, 0.0008, 0.5781], ["Si", 0.6663, 0.1664, 0.578], ["Si", 0.8332, 0.4998, 0.5775], ["Si", 0.0001, 0.8329, 0.5776], ["Si", 0.9998, 0.3337, 0.5776], ["C", 0.1667, 0.5, 0.5628], ["C", 0.3333, 0.8333, 0.5628], ["C", 0.1667, 1.0, 0.5628], ["C", 0.3333, 0.3333, 0.5628], ["C", 0.5, 0.6667, 0.5628], ["C", 0.5, 0.1667, 0.5628], ["C", 0.6667, 0.5, 0.5628], ["C", 0.8333, 0.8333, 0.5628], ["C", 0.6667, 1.0, 0.5628], ["C", 0.8333, 0.3333, 0.5628], ["C", 0.0, 0.6667, 0.5628], ["C", 0.0, 0.1667, 0.5628], ["Si", 0.1667, 0.5, 0.5189], ["Si", 0.3333, 0.8333, 0.5189], ["Si", 0.1667, 1.0, 0.5189], ["Si", 0.3333, 0.3333, 0.5189], ["Si", 0.5, 0.6667, 0.5189], ["Si", 0.5, 0.1667, 0.5189], ["Si", 0.6667, 0.5, 0.5189], ["Si", 0.8333, 0.8333, 0.5189], ["Si", 0.6667, 1.0, 0.5189], ["Si", 0.8333, 0.3333, 0.5189], ["Si", 0.0, 0.6667, 0.5189], ["Si", 0.0, 0.1667, 0.5189], ["C", 0.1667, 0.6667, 0.5043], ["C", 0.3333, 0.0, 0.5043], ["C", 0.1667, 0.1667, 0.5043], ["C", 0.3333, 0.5, 0.5043], ["C", 0.5, 0.8333, 0.5043], ["C", 0.5, 0.3333, 0.5043], ["C", 0.6667, 0.6667, 0.5043], ["C", 0.8333, 0.0, 0.5043], ["C", 0.6667, 0.1667, 0.5043], ["C", 0.8333, 0.5, 0.5043], ["C", 0.0, 0.8333, 0.5043], ["C", 0.0, 0.3333, 0.5043], ["Si", 0.1667, 0.6667, 0.4605], ["Si", 0.3333, 0.0, 0.4605], ["Si", 0.1667, 0.1667, 0.4605], ["Si", 0.3333, 0.5, 0.4605], ["Si", 0.5, 0.8333, 0.4605], ["Si", 0.5, 0.3333, 0.4605], ["Si", 0.6667, 0.6667, 0.4605], ["Si", 0.8333, 0.0, 0.4605], ["Si", 0.6667, 0.1667, 0.4605], ["Si", 0.8333, 0.5, 0.4605], ["Si", 0.0, 0.8333, 0.4605], ["Si", 0.0, 0.3333, 0.4605], ["C", 1.0, 0.5, 0.446], ["C", 0.1667, 0.8333, 0.446], ["C", 0.0, 0.0, 0.446], ["C", 0.1667, 0.3333, 0.446], ["C", 0.3333, 0.6667, 0.446], ["C", 0.3333, 0.1667, 0.446], ["C", 0.5, 0.5, 0.446], ["C", 0.6667, 0.8333, 0.446], ["C", 0.5, 1.0, 0.446], ["C", 0.6667, 0.3333, 0.446], ["C", 0.8333, 0.6667, 0.446], ["C", 0.8333, 0.1667, 0.446], ["Si", 1.0, 0.5, 0.4021], ["Si", 0.1667, 0.8333, 0.4021], ["Si", 0.0, 0.0, 0.4021], ["Si", 0.1667, 0.3333, 0.4021], ["Si", 0.3333, 0.6667, 0.4021], ["Si", 0.3333, 0.1667, 0.4021], ["Si", 0.5, 0.5, 0.4021], ["Si", 0.6667, 0.8333, 0.4021], ["Si", 0.5, 1.0, 0.4021], ["Si", 0.6667, 0.3333, 0.4021], ["Si", 0.8333, 0.6667, 0.4021], ["Si", 0.8333, 0.1667, 0.4021], ["C", 0.1667, 0.6667, 0.3875], ["C", 0.3333, 0.0, 0.3875], ["C", 0.1667, 0.1667, 0.3875], ["C", 0.3333, 0.5, 0.3875], ["C", 0.5, 0.8333, 0.3875], ["C", 0.5, 0.3333, 0.3875], ["C", 0.6667, 0.6667, 0.3875], ["C", 0.8333, 0.0, 0.3875], ["C", 0.6667, 0.1667, 0.3875], ["C", 0.8333, 0.5, 0.3875], ["C", 0.0, 0.8333, 0.3875], ["C", 0.0, 0.3333, 0.3875], ["H", 0.1667, 0.6667, 0.3626], ["H", 0.3333, 0.0, 0.3626], ["H", 0.1667, 0.1667, 0.3626], ["H", 0.3333, 0.5, 0.3626], ["H", 0.5, 0.8333, 0.3626], ["H", 0.5, 0.3333, 0.3626], ["H", 0.6667, 0.6667, 0.3626], ["H", 0.8333, 0.0, 0.3626], ["H", 0.6667, 0.1667, 0.3626], ["H", 0.8333, 0.5, 0.3626], ["H", 0.0, 0.8333, 0.3626], ["H", 0.0, 0.3333, 0.3626], ["Si", 0.9964, 0.5019, 0.9977], ["Si", 0.1655, 0.8357, 0.0016], ["Si", 0.9976, 0.0018, 0.9997], ["Si", 0.1617, 0.3345, 0.9991], ["Si", 0.3309, 0.6663, 0.9992], ["Si", 0.3288, 0.167, 0.0008], ["Si", 0.4989, 0.5043, 0.9976], ["Si", 0.6626, 0.8338, 0.9982], ["Si", 0.4969, 1.0, 0.0013], ["Si", 0.6612, 0.332, 0.0008], ["Si", 0.8332, 0.6664, 0.9995], ["Si", 0.8302, 0.166, 0.9997], ["C", 0.1641, 0.6663, 0.0142], ["C", 0.3328, 0.0026, 0.0156], ["C", 0.1628, 0.1687, 0.0146], ["C", 0.3312, 0.4998, 0.0134], ["C", 0.4972, 0.8326, 0.0146], ["C", 0.4957, 0.3358, 0.0142], ["C", 0.666, 0.6686, 0.0131], ["C", 0.83, 0.9992, 0.0139], ["C", 0.6646, 0.1663, 0.0145], ["C", 0.8307, 0.4992, 0.0142], ["C", 0.9975, 0.8348, 0.0145], ["C", 0.9958, 0.3347, 0.0137], ["Si", 0.1661, 0.6661, 0.0581], ["Si", 0.3335, 0.0004, 0.0589], ["Si", 0.1659, 0.1673, 0.0583], ["Si", 0.3331, 0.4998, 0.0577], ["Si", 0.4995, 0.8329, 0.0583], ["Si", 0.4991, 0.3343, 0.0581], ["Si", 0.6664, 0.667, 0.0576], ["Si", 0.8327, 0.9996, 0.058], ["Si", 0.6666, 0.1666, 0.0585], ["Si", 0.8334, 0.5, 0.0581], ["Si", 0.9992, 0.8335, 0.0583], ["Si", 0.9993, 0.3338, 0.0579], ["C", 0.1667, 0.5, 0.0729], ["C", 0.3333, 0.8333, 0.0729], ["C", 0.1667, 1.0, 0.0729], ["C", 0.3333, 0.3333, 0.0729], ["C", 0.5, 0.6667, 0.0729], ["C", 0.5, 0.1667, 0.0729], ["C", 0.6667, 0.5, 0.0729], ["C", 0.8333, 0.8333, 0.0729], ["C", 0.6667, 1.0, 0.0729], ["C", 0.8333, 0.3333, 0.0729], ["C", 0.0, 0.6667, 0.0729], ["C", 0.0, 0.1667, 0.0729], ["Si", 0.1667, 0.5, 0.1168], ["Si", 0.3333, 0.8333, 0.1168], ["Si", 0.1667, 1.0, 0.1168], ["Si", 0.3333, 0.3333, 0.1168], ["Si", 0.5, 0.6667, 0.1168], ["Si", 0.5, 0.1667, 0.1168], ["Si", 0.6667, 0.5, 0.1168], ["Si", 0.8333, 0.8333, 0.1168], ["Si", 0.6667, 1.0, 0.1168], ["Si", 0.8333, 0.3333, 0.1168], ["Si", 0.0, 0.6667, 0.1168], ["Si", 0.0, 0.1667, 0.1168], ["C", 0.1667, 0.6667, 0.1314], ["C", 0.3333, 0.0, 0.1314], ["C", 0.1667, 0.1667, 0.1314], ["C", 0.3333, 0.5, 0.1314], ["C", 0.5, 0.8333, 0.1314], ["C", 0.5, 0.3333, 0.1314], ["C", 0.6667, 0.6667, 0.1314], ["C", 0.8333, 0.0, 0.1314], ["C", 0.6667, 0.1667, 0.1314], ["C", 0.8333, 0.5, 0.1314], ["C", 0.0, 0.8333, 0.1314], ["C", 0.0, 0.3333, 0.1314], ["Si", 0.1667, 0.6667, 0.1752], ["Si", 0.3333, 0.0, 0.1752], ["Si", 0.1667, 0.1667, 0.1752], ["Si", 0.3333, 0.5, 0.1752], ["Si", 0.5, 0.8333, 0.1752], ["Si", 0.5, 0.3333, 0.1752], ["Si", 0.6667, 0.6667, 0.1752], ["Si", 0.8333, 0.0, 0.1752], ["Si", 0.6667, 0.1667, 0.1752], ["Si", 0.8333, 0.5, 0.1752], ["Si", 0.0, 0.8333, 0.1752], ["Si", 0.0, 0.3333, 0.1752], ["C", 1.0, 0.5, 0.1897], ["C", 0.1667, 0.8333, 0.1897], ["C", 0.0, 0.0, 0.1897], ["C", 0.1667, 0.3333, 0.1897], ["C", 0.3333, 0.6667, 0.1897], ["C", 0.3333, 0.1667, 0.1897], ["C", 0.5, 0.5, 0.1897], ["C", 0.6667, 0.8333, 0.1897], ["C", 0.5, 1.0, 0.1897], ["C", 0.6667, 0.3333, 0.1897], ["C", 0.8333, 0.6667, 0.1897], ["C", 0.8333, 0.1667, 0.1897], ["Si", 1.0, 0.5, 0.2336], ["Si", 0.1667, 0.8333, 0.2336], ["Si", 0.0, 0.0, 0.2336], ["Si", 0.1667, 0.3333, 0.2336], ["Si", 0.3333, 0.6667, 0.2336], ["Si", 0.3333, 0.1667, 0.2336], ["Si", 0.5, 0.5, 0.2336], ["Si", 0.6667, 0.8333, 0.2336], ["Si", 0.5, 1.0, 0.2336], ["Si", 0.6667, 0.3333, 0.2336], ["Si", 0.8333, 0.6667, 0.2336], ["Si", 0.8333, 0.1667, 0.2336], ["C", 0.1667, 0.6667, 0.2483], ["C", 0.3333, 0.0, 0.2483], ["C", 0.1667, 0.1667, 0.2483], ["C", 0.3333, 0.5, 0.2483], ["C", 0.5, 0.8333, 0.2483], ["C", 0.5, 0.3333, 0.2483], ["C", 0.6667, 0.6667, 0.2483], ["C", 0.8333, 0.0, 0.2483], ["C", 0.6667, 0.1667, 0.2483], ["C", 0.8333, 0.5, 0.2483], ["C", 0.0, 0.8333, 0.2483], ["C", 0.0, 0.3333, 0.2483], ["H", 0.1667, 0.6667, 0.2731], ["H", 0.3333, 0.0, 0.2731], ["H", 0.1667, 0.1667, 0.2731], ["H", 0.3333, 0.5, 0.2731], ["H", 0.5, 0.8333, 0.2731], ["H", 0.5, 0.3333, 0.2731], ["H", 0.6667, 0.6667, 0.2731], ["H", 0.8333, 0.0, 0.2731], ["H", 0.6667, 0.1667, 0.2731], ["H", 0.8333, 0.5, 0.2731], ["H", 0.0, 0.8333, 0.2731], ["H", 0.0, 0.3333, 0.2731], ["N", 0.8427, 0.2023, 0.6771], ["N", 0.4805, 0.9794, 0.6764], ["O", 0.4319, 0.2851, 0.9083], ["Ti", 0.2991, 0.641, 0.7564], ["O", 0.1736, 0.8727, 0.8057], ["Ti", 0.7469, 0.3622, 0.8796], ["N", 0.1722, 0.5103, 0.7248], ["N", 0.0021, 0.512, 0.9573], ["Ti", 0.975, 0.1664, 0.9298], ["O", 0.9112, 0.0198, 0.78], ["O", 0.6481, 0.9524, 0.7892], ["O", 0.6082, 0.6138, 0.8382], ["Ti", 0.323, 0.8326, 0.9396], ["O", 0.8225, 0.1499, 0.9613], ["Ti", 0.7669, 0.9053, 0.7544], ["O", 0.1973, 0.3101, 0.7837], ["Ti", 0.1159, 0.1375, 0.8654], ["N", 0.56, 0.3156, 0.8512], ["Ti", 0.9938, 0.581, 0.8481], ["O", 0.7229, 0.8958, 0.8428], ["Ti", 0.5176, 0.5561, 0.762], ["O", 0.0126, 0.8064, 0.9108], ["O", 0.6335, 0.9585, 0.7324], ["O", 0.3357, 0.6683, 0.6747], ["O", 0.4685, 0.0683, 0.7957], ["N", 0.33, 0.6644, 0.959], ["O", 0.4576, 0.7994, 0.8451], ["Ti", 0.014, 0.3267, 0.7038], ["N", 0.4844, 0.8553, 0.908], ["O", 0.475, 0.4963, 0.674], ["N", 0.1926, 0.7643, 0.8556], ["N", 0.8428, 0.3434, 0.723], ["O", 0.8454, 0.6587, 0.9617], ["O", 0.1227, 0.5351, 0.7845], ["Ti", 0.9144, 0.415, 0.7655], ["Ti", 0.492, 0.9681, 0.7588], ["Ti", 0.4852, 0.4223, 0.8315], ["O", 0.012, 0.8345, 0.766], ["N", 0.5108, 0.5227, 0.9569], ["O", 0.8308, 0.6583, 0.6742], ["Ti", 0.5067, 0.8392, 0.6989], ["O", 0.3065, 0.3661, 0.8547], ["Ti", 0.6203, 0.2161, 0.8203], ["N", 0.9875, 0.6655, 0.7267], ["O", 0.1817, 0.497, 0.8489], ["O", 0.023, 0.198, 0.8366], ["Ti", 0.5519, 0.7673, 0.8093], ["Ti", 0.1163, 0.3811, 0.8078], ["O", 0.3105, 0.1542, 0.9629], ["Ti", 0.6219, 0.0066, 0.8686], ["Ti", 0.0123, 0.8788, 0.705], ["Ti", 0.3276, 0.7165, 0.8804], ["O", 0.17, 0.3515, 0.6742], ["N", 0.9218, 0.2763, 0.7912], ["Ti", 0.4404, 0.1461, 0.8856], ["B", 0.2722, 0.4681, 0.8674], ["O", 0.385, 0.8025, 0.7893], ["N", 0.7368, 0.4884, 0.9096], ["Ti", 0.1817, 0.1943, 0.7499], ["Ti", 0.9256, 0.6128, 0.9288], ["O", 0.4613, 0.0288, 0.8523], ["Ti", 0.3433, 0.4843, 0.7033], ["Ti", 0.169, 0.0041, 0.9393], ["O", 0.4747, 0.1223, 0.7359], ["Ti", 0.6503, 0.9938, 0.9356], ["Ti", 0.0972, 0.8656, 0.8724], ["Ti", 0.7659, 0.7675, 0.8632], ["N", 0.7295, 0.1481, 0.8396], ["O", 0.8009, 0.0471, 0.9062], ["O", 0.4953, 0.9935, 0.9627], ["N", 0.1788, 0.8575, 0.9623], ["O", 0.8431, 0.8551, 0.7237], ["O", 0.1872, 0.6838, 0.9136], ["N", 0.1684, 0.8431, 0.678], ["O", 0.3569, 0.354, 0.7334], ["O", 0.642, 0.8314, 0.6737], ["B", 0.1275, 0.9313, 0.7835], ["O", 0.6426, 0.3222, 0.9634], ["O", 0.143, 0.337, 0.961], ["O", 0.1743, 0.0289, 0.7216], ["O", 0.3501, 0.1543, 0.6736], ["O", 0.2931, 0.9807, 0.9094], ["O", 0.7016, 0.304, 0.7795], ["O", 0.9968, 0.9832, 0.6731], ["O", 0.0086, 0.0155, 0.9614], ["O", 0.6663, 0.7226, 0.8978], ["O", 0.5017, 0.3808, 0.7885], ["O", 0.0365, 0.2005, 0.7291], ["Ti", 0.1397, 0.6625, 0.7016], ["O", 0.2402, 0.0712, 0.8591], ["Ti", 0.8115, 0.514, 0.7022], ["Ti", 0.8521, 0.1002, 0.8119], ["N", 0.4088, 0.5818, 0.7914], ["O", 0.8267, 0.4207, 0.8361], ["O", 0.9703, 0.9479, 0.863], ["O", 0.677, 0.7293, 0.7777], ["N", 0.0075, 0.5209, 0.6756], ["Ti", 0.3401, 0.0126, 0.6993], ["B", 0.7771, 0.2762, 0.692], ["B", 0.9687, 0.692, 0.7591], ["O", 0.0321, 0.3282, 0.9097], ["O", 0.9106, 0.5837, 0.7801], ["O", 0.659, 0.475, 0.7343], ["N", 0.4597, 0.6424, 0.7301], ["N", 0.3319, 0.5504, 0.8957], ["N", 0.6256, 0.1678, 0.8975], ["Ti", 0.5723, 0.4008, 0.9354], ["O", 0.9551, 0.509, 0.8868], ["N", 0.3421, 0.825, 0.7315], ["Ti", 0.1484, 0.4996, 0.9345], ["O", 0.1957, 0.075, 0.7798], ["Ti", 0.335, 0.8864, 0.8228], ["Ti", 0.5137, 0.673, 0.9306], ["Ti", 0.5642, 0.3069, 0.7551], ["N", 0.6978, 0.3384, 0.6773], ["N", 0.6453, 0.8389, 0.958], ["O", 0.1105, 0.1264, 0.9087], ["O", 0.9187, 0.7046, 0.8537]]}, "structure_after_r2scan": {"lattice_angstrom": [[9.228, 5.328, 0.0], [-9.228, 5.328, 0.0], [0.0, 0.0, 43.107]], "sites_fractional": [["Si", 0.0009, 0.5031, 0.6355], ["Si", 0.1679, 0.8359, 0.6365], ["Si", 0.0, 0.9988, 0.6353], ["Si", 0.1671, 0.3363, 0.6354], ["Si", 0.3321, 0.6675, 0.6356], ["Si", 0.3369, 0.1655, 0.6359], ["Si", 0.4975, 0.4987, 0.636], ["Si", 0.6635, 0.8324, 0.6359], ["Si", 0.498, 0.9976, 0.6361], ["Si", 0.6699, 0.3339, 0.6365], ["Si", 0.8339, 0.6666, 0.6347], ["Si", 0.8327, 0.1708, 0.6375], ["C", 0.1677, 0.6692, 0.6212], ["C", 0.3334, 0.9997, 0.6207], ["C", 0.1689, 0.1686, 0.6224], ["C", 0.3331, 0.5013, 0.6212], ["C", 0.4986, 0.8325, 0.6207], ["C", 0.502, 0.3343, 0.6221], ["C", 0.6656, 0.6661, 0.622], ["C", 0.8327, 0.0017, 0.6228], ["C", 0.665, 0.1653, 0.6217], ["C", 0.8336, 0.5005, 0.6206], ["C", 0.0004, 0.8331, 0.6208], ["C", 0.0003, 0.3346, 0.6214], ["Si", 0.167, 0.6674, 0.5774], ["Si", 0.3332, 0.9996, 0.5773], ["Si", 0.1672, 0.1671, 0.5777], ["Si", 0.3332, 0.5004, 0.5773], ["Si", 0.4994, 0.8332, 0.5772], ["Si", 0.5006, 0.3334, 0.5778], ["Si", 0.6662, 0.6664, 0.5776], ["Si", 0.8328, 0.0005, 0.578], ["Si", 0.6662, 0.1661, 0.5778], ["Si", 0.8333, 0.4998, 0.5772], ["Si", 0.0004, 0.833, 0.5772], ["Si", 0.9998, 0.3334, 0.5775], ["C", 0.1667, 0.5, 0.5628], ["C", 0.3333, 0.8333, 0.5628], ["C", 0.1667, 1.0, 0.5628], ["C", 0.3333, 0.3333, 0.5628], ["C", 0.5, 0.6667, 0.5628], ["C", 0.5, 0.1667, 0.5628], ["C", 0.6667, 0.5, 0.5628], ["C", 0.8333, 0.8333, 0.5628], ["C", 0.6667, 1.0, 0.5628], ["C", 0.8333, 0.3333, 0.5628], ["C", 0.0, 0.6667, 0.5628], ["C", 0.0, 0.1667, 0.5628], ["Si", 0.1667, 0.5, 0.5189], ["Si", 0.3333, 0.8333, 0.5189], ["Si", 0.1667, 1.0, 0.5189], ["Si", 0.3333, 0.3333, 0.5189], ["Si", 0.5, 0.6667, 0.5189], ["Si", 0.5, 0.1667, 0.5189], ["Si", 0.6667, 0.5, 0.5189], ["Si", 0.8333, 0.8333, 0.5189], ["Si", 0.6667, 1.0, 0.5189], ["Si", 0.8333, 0.3333, 0.5189], ["Si", 0.0, 0.6667, 0.5189], ["Si", 0.0, 0.1667, 0.5189], ["C", 0.1667, 0.6667, 0.5043], ["C", 0.3333, 0.0, 0.5043], ["C", 0.1667, 0.1667, 0.5043], ["C", 0.3333, 0.5, 0.5043], ["C", 0.5, 0.8333, 0.5043], ["C", 0.5, 0.3333, 0.5043], ["C", 0.6667, 0.6667, 0.5043], ["C", 0.8333, 0.0, 0.5043], ["C", 0.6667, 0.1667, 0.5043], ["C", 0.8333, 0.5, 0.5043], ["C", 0.0, 0.8333, 0.5043], ["C", 0.0, 0.3333, 0.5043], ["Si", 0.1667, 0.6667, 0.4605], ["Si", 0.3333, 0.0, 0.4605], ["Si", 0.1667, 0.1667, 0.4605], ["Si", 0.3333, 0.5, 0.4605], ["Si", 0.5, 0.8333, 0.4605], ["Si", 0.5, 0.3333, 0.4605], ["Si", 0.6667, 0.6667, 0.4605], ["Si", 0.8333, 0.0, 0.4605], ["Si", 0.6667, 0.1667, 0.4605], ["Si", 0.8333, 0.5, 0.4605], ["Si", 0.0, 0.8333, 0.4605], ["Si", 0.0, 0.3333, 0.4605], ["C", 1.0, 0.5, 0.446], ["C", 0.1667, 0.8333, 0.446], ["C", 0.0, 0.0, 0.446], ["C", 0.1667, 0.3333, 0.446], ["C", 0.3333, 0.6667, 0.446], ["C", 0.3333, 0.1667, 0.446], ["C", 0.5, 0.5, 0.446], ["C", 0.6667, 0.8333, 0.446], ["C", 0.5, 1.0, 0.446], ["C", 0.6667, 0.3333, 0.446], ["C", 0.8333, 0.6667, 0.446], ["C", 0.8333, 0.1667, 0.446], ["Si", 1.0, 0.5, 0.4021], ["Si", 0.1667, 0.8333, 0.4021], ["Si", 0.0, 0.0, 0.4021], ["Si", 0.1667, 0.3333, 0.4021], ["Si", 0.3333, 0.6667, 0.4021], ["Si", 0.3333, 0.1667, 0.4021], ["Si", 0.5, 0.5, 0.4021], ["Si", 0.6667, 0.8333, 0.4021], ["Si", 0.5, 1.0, 0.4021], ["Si", 0.6667, 0.3333, 0.4021], ["Si", 0.8333, 0.6667, 0.4021], ["Si", 0.8333, 0.1667, 0.4021], ["C", 0.1667, 0.6667, 0.3875], ["C", 0.3333, 0.0, 0.3875], ["C", 0.1667, 0.1667, 0.3875], ["C", 0.3333, 0.5, 0.3875], ["C", 0.5, 0.8333, 0.3875], ["C", 0.5, 0.3333, 0.3875], ["C", 0.6667, 0.6667, 0.3875], ["C", 0.8333, 0.0, 0.3875], ["C", 0.6667, 0.1667, 0.3875], ["C", 0.8333, 0.5, 0.3875], ["C", 0.0, 0.8333, 0.3875], ["C", 0.0, 0.3333, 0.3875], ["H", 0.1667, 0.6667, 0.3626], ["H", 0.3333, 0.0, 0.3626], ["H", 0.1667, 0.1667, 0.3626], ["H", 0.3333, 0.5, 0.3626], ["H", 0.5, 0.8333, 0.3626], ["H", 0.5, 0.3333, 0.3626], ["H", 0.6667, 0.6667, 0.3626], ["H", 0.8333, 0.0, 0.3626], ["H", 0.6667, 0.1667, 0.3626], ["H", 0.8333, 0.5, 0.3626], ["H", 0.0, 0.8333, 0.3626], ["H", 0.0, 0.3333, 0.3626], ["Si", 0.9976, 0.5015, 0.9984], ["Si", 0.1686, 0.8345, 0.0014], ["Si", 0.0008, 0.0005, 0.9996], ["Si", 0.1631, 0.3325, 0.9995], ["Si", 0.3318, 0.6647, 0.9999], ["Si", 0.3315, 0.1656, 0.0004], ["Si", 0.501, 0.5025, 0.997], ["Si", 0.6651, 0.8307, 0.9993], ["Si", 0.4999, 0.9988, 0.0014], ["Si", 0.6635, 0.331, 0.0005], ["Si", 0.834, 0.6657, 0.0004], ["Si", 0.8335, 0.1653, 0.0003], ["C", 0.1652, 0.6655, 0.0146], ["C", 0.3355, 0.0018, 0.0154], ["C", 0.1656, 0.1674, 0.0144], ["C", 0.333, 0.4981, 0.0133], ["C", 0.4992, 0.8315, 0.0148], ["C", 0.4979, 0.3344, 0.0137], ["C", 0.6665, 0.6658, 0.0137], ["C", 0.833, 0.9981, 0.0141], ["C", 0.6671, 0.1658, 0.0145], ["C", 0.8313, 0.4981, 0.0144], ["C", 0.0, 0.8339, 0.0144], ["C", 0.998, 0.3341, 0.014], ["Si", 0.1662, 0.6661, 0.0583], ["Si", 0.3339, 0.0004, 0.0588], ["Si", 0.1664, 0.167, 0.0582], ["Si", 0.3336, 0.4994, 0.0577], ["Si", 0.4997, 0.8326, 0.0584], ["Si", 0.4992, 0.3341, 0.0579], ["Si", 0.6661, 0.6662, 0.0579], ["Si", 0.8332, 0.9992, 0.0581], ["Si", 0.6669, 0.1665, 0.0585], ["Si", 0.8333, 0.4995, 0.0582], ["Si", 0.9998, 0.8335, 0.0583], ["Si", 0.9995, 0.3337, 0.058], ["C", 0.1667, 0.5, 0.0729], ["C", 0.3333, 0.8333, 0.0729], ["C", 0.1667, 1.0, 0.0729], ["C", 0.3333, 0.3333, 0.0729], ["C", 0.5, 0.6667, 0.0729], ["C", 0.5, 0.1667, 0.0729], ["C", 0.6667, 0.5, 0.0729], ["C", 0.8333, 0.8333, 0.0729], ["C", 0.6667, 1.0, 0.0729], ["C", 0.8333, 0.3333, 0.0729], ["C", 0.0, 0.6667, 0.0729], ["C", 0.0, 0.1667, 0.0729], ["Si", 0.1667, 0.5, 0.1168], ["Si", 0.3333, 0.8333, 0.1168], ["Si", 0.1667, 1.0, 0.1168], ["Si", 0.3333, 0.3333, 0.1168], ["Si", 0.5, 0.6667, 0.1168], ["Si", 0.5, 0.1667, 0.1168], ["Si", 0.6667, 0.5, 0.1168], ["Si", 0.8333, 0.8333, 0.1168], ["Si", 0.6667, 1.0, 0.1168], ["Si", 0.8333, 0.3333, 0.1168], ["Si", 0.0, 0.6667, 0.1168], ["Si", 0.0, 0.1667, 0.1168], ["C", 0.1667, 0.6667, 0.1314], ["C", 0.3333, 0.0, 0.1314], ["C", 0.1667, 0.1667, 0.1314], ["C", 0.3333, 0.5, 0.1314], ["C", 0.5, 0.8333, 0.1314], ["C", 0.5, 0.3333, 0.1314], ["C", 0.6667, 0.6667, 0.1314], ["C", 0.8333, 0.0, 0.1314], ["C", 0.6667, 0.1667, 0.1314], ["C", 0.8333, 0.5, 0.1314], ["C", 0.0, 0.8333, 0.1314], ["C", 0.0, 0.3333, 0.1314], ["Si", 0.1667, 0.6667, 0.1752], ["Si", 0.3333, 0.0, 0.1752], ["Si", 0.1667, 0.1667, 0.1752], ["Si", 0.3333, 0.5, 0.1752], ["Si", 0.5, 0.8333, 0.1752], ["Si", 0.5, 0.3333, 0.1752], ["Si", 0.6667, 0.6667, 0.1752], ["Si", 0.8333, 0.0, 0.1752], ["Si", 0.6667, 0.1667, 0.1752], ["Si", 0.8333, 0.5, 0.1752], ["Si", 0.0, 0.8333, 0.1752], ["Si", 0.0, 0.3333, 0.1752], ["C", 1.0, 0.5, 0.1897], ["C", 0.1667, 0.8333, 0.1897], ["C", 0.0, 0.0, 0.1897], ["C", 0.1667, 0.3333, 0.1897], ["C", 0.3333, 0.6667, 0.1897], ["C", 0.3333, 0.1667, 0.1897], ["C", 0.5, 0.5, 0.1897], ["C", 0.6667, 0.8333, 0.1897], ["C", 0.5, 1.0, 0.1897], ["C", 0.6667, 0.3333, 0.1897], ["C", 0.8333, 0.6667, 0.1897], ["C", 0.8333, 0.1667, 0.1897], ["Si", 1.0, 0.5, 0.2336], ["Si", 0.1667, 0.8333, 0.2336], ["Si", 0.0, 0.0, 0.2336], ["Si", 0.1667, 0.3333, 0.2336], ["Si", 0.3333, 0.6667, 0.2336], ["Si", 0.3333, 0.1667, 0.2336], ["Si", 0.5, 0.5, 0.2336], ["Si", 0.6667, 0.8333, 0.2336], ["Si", 0.5, 1.0, 0.2336], ["Si", 0.6667, 0.3333, 0.2336], ["Si", 0.8333, 0.6667, 0.2336], ["Si", 0.8333, 0.1667, 0.2336], ["C", 0.1667, 0.6667, 0.2483], ["C", 0.3333, 0.0, 0.2483], ["C", 0.1667, 0.1667, 0.2483], ["C", 0.3333, 0.5, 0.2483], ["C", 0.5, 0.8333, 0.2483], ["C", 0.5, 0.3333, 0.2483], ["C", 0.6667, 0.6667, 0.2483], ["C", 0.8333, 0.0, 0.2483], ["C", 0.6667, 0.1667, 0.2483], ["C", 0.8333, 0.5, 0.2483], ["C", 0.0, 0.8333, 0.2483], ["C", 0.0, 0.3333, 0.2483], ["H", 0.1667, 0.6667, 0.2731], ["H", 0.3333, 0.0, 0.2731], ["H", 0.1667, 0.1667, 0.2731], ["H", 0.3333, 0.5, 0.2731], ["H", 0.5, 0.8333, 0.2731], ["H", 0.5, 0.3333, 0.2731], ["H", 0.6667, 0.6667, 0.2731], ["H", 0.8333, 0.0, 0.2731], ["H", 0.6667, 0.1667, 0.2731], ["H", 0.8333, 0.5, 0.2731], ["H", 0.0, 0.8333, 0.2731], ["H", 0.0, 0.3333, 0.2731], ["N", 0.8371, 0.2012, 0.6772], ["N", 0.4805, 0.9777, 0.6765], ["O", 0.4315, 0.2689, 0.906], ["Ti", 0.2994, 0.6355, 0.7544], ["O", 0.2163, 0.8478, 0.7975], ["Ti", 0.742, 0.3778, 0.8784], ["N", 0.1363, 0.502, 0.7294], ["N", 0.0017, 0.5124, 0.9577], ["Ti", 0.9926, 0.174, 0.9305], ["O", 0.943, 0.034, 0.7719], ["O", 0.6819, 0.9515, 0.7876], ["O", 0.641, 0.5885, 0.8398], ["Ti", 0.3305, 0.8251, 0.9394], ["O", 0.8299, 0.1488, 0.9619], ["Ti", 0.7777, 0.8998, 0.7516], ["O", 0.2175, 0.2961, 0.7841], ["Ti", 0.1277, 0.1249, 0.8646], ["N", 0.5625, 0.2944, 0.8472], ["Ti", 0.0205, 0.5608, 0.8538], ["O", 0.7575, 0.8628, 0.8339], ["Ti", 0.523, 0.5284, 0.761], ["O", 0.016, 0.7936, 0.9116], ["O", 0.6342, 0.941, 0.7311], ["O", 0.3284, 0.6689, 0.6746], ["O", 0.4981, 0.0499, 0.7988], ["N", 0.3246, 0.661, 0.9598], ["O", 0.4689, 0.7687, 0.8415], ["Ti", 0.0095, 0.3257, 0.7026], ["N", 0.5061, 0.855, 0.9092], ["O", 0.4763, 0.4865, 0.6741], ["N", 0.2118, 0.7568, 0.8545], ["N", 0.8234, 0.3386, 0.7232], ["O", 0.8434, 0.661, 0.9627], ["O", 0.1547, 0.53, 0.7885], ["Ti", 0.9625, 0.4194, 0.7644], ["Ti", 0.5044, 0.9569, 0.7588], ["Ti", 0.4956, 0.4246, 0.8256], ["O", 0.0102, 0.8158, 0.7711], ["N", 0.5157, 0.5182, 0.9557], ["O", 0.8381, 0.6635, 0.6731], ["Ti", 0.4999, 0.8317, 0.6971], ["O", 0.3146, 0.3627, 0.8518], ["Ti", 0.6541, 0.2171, 0.8194], ["N", 0.9909, 0.6769, 0.7249], ["O", 0.1809, 0.4838, 0.8529], ["O", 0.0356, 0.1777, 0.8354], ["Ti", 0.5842, 0.7561, 0.8085], ["Ti", 0.1446, 0.3715, 0.8103], ["O", 0.3186, 0.1537, 0.9622], ["Ti", 0.6592, 0.0427, 0.8756], ["Ti", 0.0173, 0.8726, 0.7025], ["Ti", 0.3611, 0.7229, 0.8793], ["O", 0.1697, 0.352, 0.6742], ["N", 0.9545, 0.2763, 0.7917], ["Ti", 0.4433, 0.1421, 0.8798], ["B", 0.2896, 0.465, 0.8676], ["O", 0.4223, 0.7852, 0.7865], ["N", 0.7247, 0.4972, 0.9091], ["Ti", 0.1575, 0.1577, 0.7539], ["Ti", 0.9111, 0.6078, 0.9297], ["O", 0.469, 0.9935, 0.8582], ["Ti", 0.3418, 0.447, 0.7039], ["Ti", 0.1762, 0.9988, 0.9392], ["O", 0.4906, 0.1166, 0.7369], ["Ti", 0.6614, 0.9843, 0.9394], ["Ti", 0.12, 0.8553, 0.8739], ["Ti", 0.7935, 0.7539, 0.8619], ["N", 0.7451, 0.1248, 0.8384], ["O", 0.8066, 0.0526, 0.9068], ["O", 0.5034, 0.9891, 0.9627], ["N", 0.1884, 0.8545, 0.9618], ["O", 0.8485, 0.8448, 0.7213], ["O", 0.2097, 0.679, 0.9114], ["N", 0.1733, 0.844, 0.6774], ["O", 0.3563, 0.3312, 0.7322], ["O", 0.6383, 0.8228, 0.6735], ["B", 0.142, 0.9081, 0.7845], ["O", 0.6494, 0.3221, 0.9628], ["O", 0.1435, 0.3331, 0.9613], ["O", 0.1736, 0.0153, 0.7235], ["O", 0.3509, 0.1522, 0.6739], ["O", 0.2887, 0.9709, 0.9074], ["O", 0.7337, 0.2893, 0.7795], ["O", 0.0044, 0.9878, 0.6726], ["O", 0.0165, 0.0127, 0.9611], ["O", 0.6889, 0.7328, 0.8966], ["O", 0.5381, 0.3697, 0.784], ["O", 0.0525, 0.2153, 0.727], ["Ti", 0.1388, 0.6619, 0.7004], ["O", 0.254, 0.0599, 0.8561], ["Ti", 0.8133, 0.5184, 0.7014], ["Ti", 0.8687, 0.0903, 0.8089], ["N", 0.442, 0.5465, 0.7977], ["O", 0.8493, 0.413, 0.8384], ["O", 0.9887, 0.9346, 0.8635], ["O", 0.6806, 0.7175, 0.7722], ["N", 0.0078, 0.5164, 0.6754], ["Ti", 0.345, 0.0163, 0.7001], ["B", 0.7694, 0.2756, 0.6916], ["B", 0.9754, 0.6847, 0.7584], ["O", 0.048, 0.3324, 0.9097], ["O", 0.9271, 0.5656, 0.7766], ["O", 0.6703, 0.4853, 0.7324], ["N", 0.4379, 0.6095, 0.7312], ["N", 0.3714, 0.5585, 0.893], ["N", 0.6446, 0.1904, 0.8958], ["Ti", 0.5634, 0.3854, 0.9351], ["O", 0.9521, 0.501, 0.8924], ["N", 0.345, 0.8179, 0.7313], ["Ti", 0.1466, 0.5039, 0.936], ["O", 0.1975, 0.0519, 0.7837], ["Ti", 0.3661, 0.8708, 0.822], ["Ti", 0.5394, 0.6719, 0.9267], ["Ti", 0.6208, 0.3074, 0.7508], ["N", 0.6953, 0.3413, 0.6763], ["N", 0.6569, 0.8306, 0.9588], ["O", 0.1164, 0.1241, 0.9077], ["O", 0.9434, 0.6909, 0.8548]]}, "definitions": "The barrier for holes is the channel's valence edge less the insulator's, and that for electrons is the insulator's conduction edge less the channel's. By our own rule, the glass's valence edge passes over one filled level for every 20 anions, which in oxides usually puts it 0.2 to 0.7 eV under the highest, and with nitrogen can put it further. Its conduction edge passes over up to as many empty levels that are spread over fewer than ten atoms.", "run_times": ["r²SCAN and HSE06 on the channel's crystal (8 atoms): 8 s on 16 vCPUs (Intel Xeon).", "melt, quench and vibrations of the glass with PET-MAD, 6 runs (108 atoms): 790 to 1,838 s each on 4 vCPUs (AMD EPYC, Intel Xeon).", "r²SCAN relaxation of the glass in the DFT code, 6 runs (108 atoms): 291 to 974 s each on 16 vCPUs (AMD EPYC, Intel Xeon).", "levels of the glass in the DFT code, once with HSE06 and twice with dielectric-dependent PBE0, 6 runs (108 atoms): 263 to 928 s each on 16 vCPUs (AMD EPYC, Intel Xeon).", "melt and quench of the insulator on the channel with PET-MAD, 10 runs (286 atoms): 912 to 1,858 s each on 16 vCPUs (AMD EPYC, Intel Xeon).", "r²SCAN relaxation of the stack in the DFT code, 10 runs (382 atoms): 251 to 550 s each on 16 vCPUs (AMD EPYC, Intel Xeon)."]}